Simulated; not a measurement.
{"series": "Ions by the loss of H from TaH2X, in the gas", "what_changes": "the ligand X", "about": "These values are gathered from the members' own records, and the series may have further members that aren't given here. A pair of members is compared in the methods that have both. The methods disagree on it if two put it in opposite orders, each by more than any stated margin, and it's otherwise too close to tell if one is within that margin. Signs are counted likewise. A percentage is null where the mean size is within the margin. Agreement between methods doesn't show that they're right.", "quantities": [{"quantity": "the threshold at 0 K of dissociative attachment, with the electron on what is lost, in eV", "methods_and_checks": ["A threshold is the least energy that an electron has to bring for the parts at rest, with no barrier or resonance calculated, and a negative one means that the step gives out energy. Single points in PySCF, in a triple-zeta basis with diffuse functions (quadruple zeta for CCSD(T)), on ωB97X-D3(BJ) structures, with a shared spin–orbit shift and, unless the value is vertical, zero-point energy. A member may never have been made. Each ion has the lowest form that any start reached. Other isomers weren't searched for, and may lie lower. Thresholds of attachment aren't checked against measurements."], "members": [{"member": "e⁻ + TaH3 → TaH2 + H⁻ (X = H)", "note": "The doublet of TaH2 lies too close to its quartet to be sure of its spin.", "ωB97M-V": 2.45, "PBE0-D3(BJ)": 2.47, "r²SCAN-D4": 2.44, "B2GP-PLYP-D3(BJ)": 2.65, "CCSD(T)": 2.48}, {"member": "e⁻ + TaH2F → TaHF + H⁻ (X = F)", "note": "The doublet of TaHF lies too close to its quartet to be sure of its spin.", "ωB97M-V": 2.59, "PBE0-D3(BJ)": 2.62, "r²SCAN-D4": 2.6, "B2GP-PLYP-D3(BJ)": 2.77, "CCSD(T)": 2.58}, {"member": "e⁻ + TaH2Cl → TaHCl + H⁻ (X = Cl)", "note": "The doublet of TaHCl lies too close to its quartet to be sure of its spin.", "ωB97M-V": 2.51, "PBE0-D3(BJ)": 2.54, "r²SCAN-D4": 2.52, "B2GP-PLYP-D3(BJ)": 2.68, "CCSD(T)": 2.5}], "agreement": {"margin": 0.05, "all methods": {"on_each_member's_sign": {"agree": 3, "disagree": 0}, "on_each_pair's_order": {"agree": 2, "disagree": 0, "too_close_to_tell": 1}}, "PBE0-D3(BJ) against ωB97M-V": {"on_each_member's_sign": {"agree": 3, "disagree": 0}, "on_each_pair's_order": {"agree": 3, "disagree": 0}, "mean_difference": 0.0267, "mean_absolute_difference_as_percent_of_the_mean_size": 1.1, "mean_absolute_difference_in_changes_between_members_as_percent_of_their_mean_size": 7.1}, "r²SCAN-D4 against ωB97M-V": {"on_each_member's_sign": {"agree": 3, "disagree": 0}, "on_each_pair's_order": {"agree": 3, "disagree": 0}, "mean_difference": 0.00333, "mean_absolute_difference_as_percent_of_the_mean_size": 0.4, "mean_absolute_difference_in_changes_between_members_as_percent_of_their_mean_size": 14.3}, "B2GP-PLYP-D3(BJ) against ωB97M-V": {"on_each_member's_sign": {"agree": 3, "disagree": 0}, "on_each_pair's_order": {"agree": 2, "disagree": 0, "too_close_to_tell": 1}, "mean_difference": 0.183, "mean_absolute_difference_as_percent_of_the_mean_size": 7.3, "mean_absolute_difference_in_changes_between_members_as_percent_of_their_mean_size": 21.4}, "CCSD(T) against ωB97M-V": {"on_each_member's_sign": {"agree": 3, "disagree": 0}, "on_each_pair's_order": {"agree": 2, "disagree": 0, "too_close_to_tell": 1}, "mean_difference": 0.00333, "mean_absolute_difference_as_percent_of_the_mean_size": 0.7, "mean_absolute_difference_in_changes_between_members_as_percent_of_their_mean_size": 28.6}}}, {"quantity": "the threshold at 0 K of dissociative ionisation, in eV", "methods_and_checks": ["A threshold is the least energy that an electron has to bring for the parts at rest, with no barrier or resonance calculated, and a negative one means that the step gives out energy. Single points in PySCF, in a triple-zeta basis with diffuse functions (quadruple zeta for CCSD(T)), on ωB97X-D3(BJ) structures, with a shared spin–orbit shift and, unless the value is vertical, zero-point energy. A member may never have been made. Each ion has the lowest form that any start reached. Other isomers weren't searched for, and may lie lower. The check that follows covers only the members that are marked as within it. On 16 measured thresholds of dissociative ionisation (of halomethanes, three hydrides and three carbonyls), ωB97M-V is off by a mean of 0.25 eV (2.1%), which passes the limit of 3% that was set beforehand, as do its trends."], "members": [{"member": "e⁻ + TaH3 → TaH2⁺ + H + 2 e⁻ (X = H)", "ωB97M-V": 10.55, "PBE0-D3(BJ)": 10.52, "r²SCAN-D4": 10.6, "B2GP-PLYP-D3(BJ)": 10.45, "CCSD(T)": 10.55}, {"member": "e⁻ + TaH2F → TaHF⁺ + H + 2 e⁻ (X = F)", "ωB97M-V": 10.87, "PBE0-D3(BJ)": 10.8, "r²SCAN-D4": 10.84, "B2GP-PLYP-D3(BJ)": 10.77, "CCSD(T)": 10.86}, {"member": "e⁻ + TaH2Cl → TaHCl⁺ + H + 2 e⁻ (X = Cl)", "ωB97M-V": 10.71, "PBE0-D3(BJ)": 10.6, "r²SCAN-D4": 10.65, "B2GP-PLYP-D3(BJ)": 10.59, "CCSD(T)": 10.7}], "agreement": {"margin": 0.05, "all methods": {"on_each_member's_sign": {"agree": 3, "disagree": 0}, "on_each_pair's_order": {"agree": 2, "disagree": 0, "too_close_to_tell": 1}}, "PBE0-D3(BJ) against ωB97M-V": {"on_each_member's_sign": {"agree": 3, "disagree": 0}, "on_each_pair's_order": {"agree": 3, "disagree": 0}, "mean_difference": -0.07, "mean_absolute_difference_as_percent_of_the_mean_size": 0.7, "mean_absolute_difference_in_changes_between_members_as_percent_of_their_mean_size": 25.0}, "r²SCAN-D4 against ωB97M-V": {"on_each_member's_sign": {"agree": 3, "disagree": 0}, "on_each_pair's_order": {"agree": 2, "disagree": 0, "too_close_to_tell": 1}, "mean_difference": -0.0133, "mean_absolute_difference_as_percent_of_the_mean_size": 0.4, "mean_absolute_difference_in_changes_between_members_as_percent_of_their_mean_size": 34.4}, "B2GP-PLYP-D3(BJ) against ωB97M-V": {"on_each_member's_sign": {"agree": 3, "disagree": 0}, "on_each_pair's_order": {"agree": 3, "disagree": 0}, "mean_difference": -0.107, "mean_absolute_difference_as_percent_of_the_mean_size": 1.0, "mean_absolute_difference_in_changes_between_members_as_percent_of_their_mean_size": 6.3}, "CCSD(T) against ωB97M-V": {"on_each_member's_sign": {"agree": 3, "disagree": 0}, "on_each_pair's_order": {"agree": 3, "disagree": 0}, "mean_difference": -0.00667, "mean_absolute_difference_as_percent_of_the_mean_size": 0.1, "mean_absolute_difference_in_changes_between_members_as_percent_of_their_mean_size": 3.1}}}, {"quantity": "the threshold at 0 K of dissociative attachment, with the electron on what remains, in eV", "methods_and_checks": ["A threshold is the least energy that an electron has to bring for the parts at rest, with no barrier or resonance calculated, and a negative one means that the step gives out energy. Single points in PySCF, in a triple-zeta basis with diffuse functions (quadruple zeta for CCSD(T)), on ωB97X-D3(BJ) structures, with a shared spin–orbit shift and, unless the value is vertical, zero-point energy. A member may never have been made. Each ion has the lowest form that any start reached. Other isomers weren't searched for, and may lie lower. Thresholds of attachment aren't checked against measurements."], "members": [{"member": "e⁻ + TaH3 → TaH2⁻ + H (X = H)", "note": "The methods disagree on the spin of TaH2⁻: the quintet is lower in PBE0-D3(BJ) and r²SCAN-D4, by up to 0.20 eV. The relaxed TaH2⁻ is taken as the triplet in every method. In the reference determinant of B2GP-PLYP-D3(BJ), TaH2⁻ is a mixture of spins (⟨S²⟩ is 2.36, against 2.00 for a pure triplet), which makes B2GP-PLYP-D3(BJ) less sure.", "ωB97M-V": 2.3, "PBE0-D3(BJ)": 2.26, "r²SCAN-D4": 2.34, "B2GP-PLYP-D3(BJ)": 2.34, "CCSD(T)": 2.14}, {"member": "e⁻ + TaH2F → TaHF⁻ + H (X = F)", "note": "In the reference determinant of B2GP-PLYP-D3(BJ), TaHF⁻ is a mixture of spins (⟨S²⟩ is 2.18, against 2.00 for a pure triplet), which makes B2GP-PLYP-D3(BJ) less sure.", "ωB97M-V": 2.18, "PBE0-D3(BJ)": 2.26, "r²SCAN-D4": 2.41, "B2GP-PLYP-D3(BJ)": 2.21, "CCSD(T)": 2.09}, {"member": "e⁻ + TaH2Cl → TaHCl⁻ + H (X = Cl)", "note": "The methods disagree on the spin of TaHCl⁻: the quintet is lower in PBE0-D3(BJ) and r²SCAN-D4, by up to 0.13 eV. The relaxed TaHCl⁻ is taken as the triplet in every method.", "ωB97M-V": 1.8, "PBE0-D3(BJ)": 1.95, "r²SCAN-D4": 2.11, "B2GP-PLYP-D3(BJ)": 1.8, "CCSD(T)": 1.76}], "agreement": {"margin": 0.05, "all methods": {"on_each_member's_sign": {"agree": 3, "disagree": 0}, "on_each_pair's_order": {"agree": 2, "disagree": 1}}, "PBE0-D3(BJ) against ωB97M-V": {"on_each_member's_sign": {"agree": 3, "disagree": 0}, "on_each_pair's_order": {"agree": 2, "disagree": 0, "too_close_to_tell": 1}, "mean_difference": 0.0633, "mean_absolute_difference_as_percent_of_the_mean_size": 4.3, "mean_absolute_difference_in_changes_between_members_as_percent_of_their_mean_size": 38.0}, "r²SCAN-D4 against ωB97M-V": {"on_each_member's_sign": {"agree": 3, "disagree": 0}, "on_each_pair's_order": {"agree": 2, "disagree": 1}, "mean_difference": 0.193, "mean_absolute_difference_as_percent_of_the_mean_size": 9.2, "mean_absolute_difference_in_changes_between_members_as_percent_of_their_mean_size": 54.0}, "B2GP-PLYP-D3(BJ) against ωB97M-V": {"on_each_member's_sign": {"agree": 3, "disagree": 0}, "on_each_pair's_order": {"agree": 3, "disagree": 0}, "mean_difference": 0.0233, "mean_absolute_difference_as_percent_of_the_mean_size": 1.1, "mean_absolute_difference_in_changes_between_members_as_percent_of_their_mean_size": 8.0}, "CCSD(T) against ωB97M-V": {"on_each_member's_sign": {"agree": 3, "disagree": 0}, "on_each_pair's_order": {"agree": 2, "disagree": 0, "too_close_to_tell": 1}, "mean_difference": -0.0967, "mean_absolute_difference_as_percent_of_the_mean_size": 4.6, "mean_absolute_difference_in_changes_between_members_as_percent_of_their_mean_size": 24.0}}}]}